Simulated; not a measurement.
{"formula": "Sr2CrOsO6", "space_group": "R-3", "property": "electric field gradients and quadrupole couplings", "method": {"name": "r²SCAN+U (U = 1 eV on Cr)", "program": "dft", "known_error": "These runs use the DFT code's usual PAW data, as the ground state did."}, "notes": ["The gradients are for atoms at rest. Vzz is the tensor's principal value of largest size. A coupling is the size of eQVzz/h, for the isotope's tabulated quadrupole moment Q (Stone, IAEA, INDC(NDS)-0833, 2021).", "Spin–orbit coupling is left out, which can move the gradients at and beside Os. In our tests it moved some heavy elements' by next to nothing, and Bi's in Bi₂Se₃ by over half.", "We haven't compared a gradient at Os with measurement, so the known error doesn't cover it.", "The gradients are those of the magnetic state, whose order, uneven filling of the orbitals or slight distortion can give a site a gradient or an asymmetry that the structure's symmetry forbids. Where it makes a site's atoms differ, the largest is given. An NQR line leaves out the hyperfine field of that order, which would split it.", "The gradient at Os depends on how its open d shell is filled, which spin–orbit coupling, left out here, can change. In our tests on four salts of Fe with nearly degenerate d orbitals, the splittings were mostly 1.6 to 3 times too large.", "The remaining notes are on the crystal's structure and ground state.", "With spin–orbit coupling a gap in r²SCAN+U is usually too narrow, so it needn't be nearer the real one than the gap without.", "The magnetic orders were compared without spin–orbit coupling, which is strong on Os, and can change which is lowest.", "r²SCAN+U can choose the wrong magnetic order, or give one to a crystal that really has none."], "caution": "The crystal's structure or ground state is in some doubt; see the notes after the results.", "structure": {"cell": {"a": 5.535, "c": 13.459}, "sites": [["Sr", "6c", 0, 0, 0.2499], ["Cr", "3a", 0, 0, 0], ["Os", "3b", 0, 0, 0.5], ["O", "18f", 0.001, 0.4666, 0.2498]], "relaxed_in": "r²SCAN+U (U = 1 eV on Cr)", "starting_structure": "a calculated one from the Materials Project"}, "values": {"sites": {"Sr": {"Vzz_1e21_V_per_m2": 1.36, "asymmetry": 0.0, "isotope": "87Sr", "quadrupole_coupling_size_MHz": 10.0, "highest_NQR_line_MHz": 1.67}, "Cr": {"Vzz_1e21_V_per_m2": 0.101, "asymmetry": 0.0, "isotope": "53Cr", "quadrupole_coupling_size_MHz": 0.368, "highest_NQR_line_MHz": 0.184}, "Os": {"Vzz_1e21_V_per_m2": 0.68, "asymmetry": 0.0, "Vzz_axis": "along c", "isotope": "189Os", "quadrupole_coupling_size_MHz": 14.2, "highest_NQR_line_MHz": 7.12}, "O": {"Vzz_1e21_V_per_m2": 8.53, "asymmetry": 0.04, "isotope": "17O", "quadrupole_coupling_size_MHz": 5.28, "highest_NQR_line_MHz": 1.58}}}, "ground_state": {"method": "r²SCAN+U", "program": "dft", "energy_above_hull_meV_per_atom": 0, "magnetic_order": "ferrimagnetic"}, "notes_on_the_results": {"notes": ["By Löwdin's projections in the DFT code, Os's d orbitals hold 5.77 electrons, and dxy + dx²−y² − (dxz + dyz)/2 − dz² is −0.01, with z along the axis of Vzz. These counts move charge from anions to cations, so they compare only between sites with like neighbours, and to about 0.03 electron. A positive imbalance makes Vzz more positive, but uneven p orbitals, which aren't counted, often outweigh it.", "The remaining notes are on the crystal's structure and ground state.", "The crystal has moments on Os, which has no U, and in our tests on such compounds the gap in r²SCAN+U was typically a third of HSE06's."]}, "run_times": {"this_property": ["r²SCAN+U single point with electric field gradients (10 atoms, 7×7×7 k-mesh, spin-polarised): 72 s on 4 vCPUs (Intel Xeon).", "r²SCAN+U single point (10 atoms, 7×7×7 k-mesh, spin-polarised): 37 s on 4 vCPUs (AMD EPYC).", "Together these used 7.3 vCPU-minutes."]}}